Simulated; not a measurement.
{"formula": "TlAuCl5", "space_group": "P-1", "property": "relaxed structure and formation energy", "method": {"name": "r²SCAN+rVV10", "program": "our DFT code"}, "notes": ["The values with spin–orbit coupling rest on a further run, with no atom moved. All the others leave it out. In our tests on six compounds, our DFT code and VASP differed by 0.01 eV per atom on average in the coupling's effect on the formation energy.", "The hull is built from a list of measured and predicted phases of these elements, in the same method. Most of those were relaxed by a learned potential and then loosely by DFT, which in a few left the potential's cell as it was.", "In our tests the cohesive energies of 22 transition metals missed by 0.4 eV per atom on average, and a compound carries its elements' errors in proportion.", "Without spin–orbit coupling, which lowers free atoms of Tl, Pb, Bi and Po, the cohesive energy is too high.", "A label such as Tl1 counts that element's sites, in the structure's order.", "The formation energy is relative to hcp Tl, fcc Au and Cl₂ molecules.", "Our list of phases has no other structure of this formula, so none was compared.", "In our tests on compounds of Rh, Ir, Pd, Pt or Au with oxygen or a halogen, the gap in r²SCAN+rVV10 was typically 30 to 50% narrower than HSE06's, which may itself be too wide."], "caution": "Some of these results are doubtful; see the notes after them.", "structure": {"cell": {"a": 7.681, "b": 7.819, "c": 7.764, "alpha": 119.01, "beta": 95.03, "gamma": 98.51}, "sites": [["Tl", "1a", 0, 0, 0], ["Tl", "1f", 0.5, 0, 0.5], ["Au", "2i", 0.157, 0.4101, 0.7518], ["Cl", "2i", 0.1609, 0.6962, 0.7352], ["Cl", "2i", 0.1655, 0.1128, 0.7429], ["Cl", "2i", 0.1456, 0.631, 0.2379], ["Cl", "2i", 0.2664, 0.1502, 0.2424], ["Cl", "2i", 0.4577, 0.4568, 0.7457]], "relaxed_in": "r²SCAN+rVV10", "before_relaxation": {"source": "a calculated one from the Alexandria database", "space_group": "P-1", "cell": {"a": 7.733, "b": 7.922, "c": 8.816, "alpha": 116.12, "beta": 100.11, "gamma": 95.49}, "sites": [["Tl", "1a", 0, 0, 0], ["Tl", "1f", 0.5, 0, 0.5], ["Au", "2i", 0.1114, 0.3856, 0.7488], ["Cl", "2i", 0.0974, 0.6715, 0.737], ["Cl", "2i", 0.1312, 0.0916, 0.7427], ["Cl", "2i", 0.1799, 0.6394, 0.2172], ["Cl", "2i", 0.3007, 0.108, 0.1693], ["Cl", "2i", 0.4012, 0.4138, 0.7146]]}}, "values": {"formation_energy_eV_per_atom": -0.698, "energy_above_hull_meV_per_atom": 41, "cohesive_energy_eV_per_atom": 2.52, "band_gap_eV": 1.15, "gap_is_direct": false, "least_direct_gap_eV": 1.34, "density_g_per_cm3": 4.85, "volume_Å3_per_atom": 28.31, "magnetic_order": "none", "formation_energy_with_spin_orbit_eV_per_atom": -0.687, "band_gap_with_spin_orbit_eV": 1.18, "least_direct_gap_with_spin_orbit_eV": 1.36, "dimensions_of_bonding": 3, "is_polar": false, "nearest_neighbours_Å": {"Au–Cl": 2.29, "Tl–Cl": 2.36}, "neighbours": {"Tl1": "6 Cl (2 at 2.36, 2 at 2.82 and 2 at 2.86 Å, the nearest two 180° apart)", "Tl2": "8 Cl (2 at 3.22, 2 at 3.29 and 4 at 3.30 Å)", "Au": "4 Cl (1 at 2.29, 2 at 2.30 and 1 at 2.31 Å) [AuCl₄ square]", "Cl1": "1 Au at 2.30 Å and 1 Tl at 2.82 Å (Au–Cl–Tl 121°)", "Cl2": "1 Au at 2.30 Å and 2 Tl at 2.86 and 3.29 Å", "Cl3 and Cl5": "1 Au at 2.29 to 2.31 Å and 1 Tl at 3.22 to 3.30 Å (Au–Cl–Tl 101 to 135°)", "Cl4": "2 Tl at 2.36 and 3.30 Å (134° apart)"}, "lowest_mixture_of_other_formulas": [{"formula": "TlAuCl4", "space_group": "C2/c", "share_of_atoms": 0.429, "formation_energy_eV_per_atom": -0.794, "structure_is_from": "the Materials Project"}, {"formula": "AuCl3", "space_group": "P2_1/c", "share_of_atoms": 0.286, "formation_energy_eV_per_atom": -0.454, "structure_is_from": "the Materials Project"}, {"formula": "TlCl3", "space_group": "C2/m", "share_of_atoms": 0.286, "formation_energy_eV_per_atom": -0.939, "structure_is_from": "the Materials Project"}], "energy_above_that_mixture_meV_per_atom": 41}, "notes_on_the_results": {"notes": ["DFT reaches this structure both by itself and after a learned potential has taken the relaxation's first steps. No distortion of lower symmetry was looked for, except any that an order of spins or orbitals brings, so the crystal may be unstable against one.", "The crystal's relaxation moved far from the starting structure.", "Through its 6 Cl, Tl1 shares corners with 4 Tl (Tl–Cl–Tl 134 to 135°) and 4 Au. Through its 8 Cl, Tl2 shares edges with 2 Au, and corners with 4 Tl and 2 Au. Through its 4 Cl, Au shares an edge with 1 Tl, and corners with 3 Tl.", "No moments survive from a start with parallel spins.", "The band gap is indirect, from the zone-boundary point k = (0.5, −0.5, 0.5) to Γ. The least direct gap lies at Γ. Here k is in the reciprocal axes of the conventional cell."], "on_the_method": {"known_error": "On compounds with a large volume per atom in our tests, it missed measured formation enthalpies by 0.06 eV per atom and volumes by 1.7% on average. Its competing phases and elements may have used any of our builds. Put on one zero, their energies agreed within 0.13 meV per atom in nine of ten, but about one magnetic run in fifty ended in another state."}}, "run_times": {"relaxation_and_ground_state": ["The learned potential PET-MAD, first guess at the structure, which DFT may not use (14 atoms): 12 s on 4 vCPUs (Intel Xeon).", "Our DFT code, r²SCAN+rVV10 single point, 2 runs (14 atoms, 3×3×3 k-mesh, spin-polarised): 8 to 9 s each on 16 vCPUs (Intel Xeon).", "Our DFT code, r²SCAN+rVV10 single point (14 atoms, 18 k-points): 11 s on 4 vCPUs (Intel Xeon).", "Our DFT code, r²SCAN+rVV10 relaxation, 4 runs (14 atoms): from 6 s (18 k-points, 2 steps) to 24 s (120 k-points, 5 steps) on 16 vCPUs (Intel Xeon), summing to 64 s.", "Our DFT code, r²SCAN+rVV10 single point with band energies, 3 runs (14 atoms, 3×3×3 k-mesh): from 10 s (bands at 52 k-points) to 12 s (bands at 15 k-points) on 16 vCPUs (Intel Xeon), summing to 33 s.", "Our DFT code, r²SCAN+rVV10+SOC single point with band energies (14 atoms, 18 k-points, bands at 14 k-points): 20 s on 16 vCPUs (Intel Xeon).", "Together these used 37 vCPU-minutes."]}}